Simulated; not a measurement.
{"film": "amorphous In–Ga oxide (In:Ga = 1:5)", "defect": "one Cl in place of an O", "method": "Plane-wave PAW DFT in our DFT code, at the one k-point (¼, ¼, ¼) and at the film's own fixed lattice. r²SCAN found the structures, with the middle of a smooth cutoff at 330 eV in the searches and then at 540 eV. HSE06, DD-PBE0 and HISS are single points at those structures, at 510 eV. DD-PBE0 has 1/ε∞ = 0.298 of exact exchange, by the film's calculated ε∞, and HISS is a double range-separated hybrid. An even number of electrons was relaxed without spin, and then tested for a lower magnetic state in r²SCAN, but not in the hybrids. \"HSE06, relaxed\" is no single point, but has each structure converged again in HSE06. At each charge DFT relaxed starting structures about the site. Where a first round of those gave a form of the wanted sort, with an even number of electrons, a learned potential proposed more. The lowest form of that sort was taken, which needn't be the lowest in the cell. Where hops were searched, it then settled, step by step, into any lower minimum that it reaches with its charge kept, either over less than 0.2 eV or, if that minimum is no hop away, by a way no higher than its lowest hop. The film wasn't annealed about it. At +1 it's the ion Cl⁻ at the chosen O's site, or within 2.5 Å of it. At −1, r²SCAN searched for a form that traps two further electrons on metals, of which one lies within 4.2 Å of that site or of the ion. Where there is none, or the level (+1/−1) lies over the conduction edge, it's a shallow donor as far as this search shows, and any such trap is at most metastable. Its starts had the ion at or beside its site, so that form and level are for an ion that has had no time to diffuse away. Parting into a neutral vacancy and a distant ion is often lower, and is estimated apart, where both were calculated. That adds the vacancy's formation energy to that of the added ion that is its cell's lowest in r²SCAN, with no interaction or barrier. Charge 0 wasn't searched, since all three traps of one electron that we tested gave it to the band in a larger cell. A formation energy has the Fermi level at the same method's conduction edge, counts Cl from ½Cl₂ and O from ½O₂ at rest, and has Kumagai and Oba's correction for a charge's images. A level (q/q′) is the Fermi level at which those charges' lowest forms tie. Unless they say otherwise, levels are counted from the same method's conduction edge in the perfect cell, with its atoms at rest, so a positive one is in the band. The valence edge is that cell's highest filled level, and a level under it means that the holes would rather be in the band. Two charges' forms may lie at different places, and what is calculated from both then includes the energy of that move. A site that has no such form, as one that traps nothing, has no value. Two sites that lead to one form count once. Each quantity is over the sites that have it in all the methods shown, if there are at least four, and a method that lacks over a fifth of its sites isn't shown. Any groups are by the metals about the defect's anion, or for a level or a filling about the O that was taken out.", "film's_making": "The film is modelled by 8 cubic, periodic and stoichiometric cells of 180 atoms, with no surface and no hydrogen of their own. A learned potential cooled each from a melt, at 10 K/ps from 1,900 to 700 K, at no pressure. r²SCAN relaxed the cells to zero pressure, though a cube keeps a shear stress of about 1 GPa, and aged them: it put a vacancy (neutral, and +2) or a proton at each O, or a hydride beside each metal atom, relaxed, undid that and relaxed again, and kept any form that was over 0.04 eV lower with no O–O or metal–metal bond. A wider search can still find lower ones. A sputtered or ALD film isn't made so, and its structure may differ.", "known_errors": {"levels": "At 30 sites of ten such defects in three compositions, r²SCAN's search was repeated with up to twice the starts and other random shakes. Of their 55 forms, 51 kept their energy within 0.05 eV. The other four differed by 0.3 to 0.5 eV (20 to 35% of r²SCAN's mean gap), two each way, so a search can miss a lower form. The two that fell were among the five traps beside F or Cl, so the level (+1/−1) may well be too high, there by 0.15 eV. In cells four times as large, relaxed again in r²SCAN at the lower cutoff and with no new search, 55 formation energies moved by 0.13 eV, and 39 levels by 0.12 (root mean squares; both about 9% of that gap). Those of charged added O, of two holes and of two trapped electrons moved by up to 0.5. At the same structures, 16 r²SCAN levels differed in VASP by 0.04 eV, and 47 formation energies by 0.08 (root mean squares; 3 and 6% of that gap). At 15 sites this defect's formation energy at +1 was higher there, by 0.13 eV (9%) on average, for a reason that we haven't traced. From each method's conduction edge, 27 two-electron levels of added O, and of N, F or Cl in an O's place, lay on average 0.60 eV higher in r²SCAN than in the RPA with G₀W₀'s edge, and 0.42 higher in HSE06 (20 and 14% of G₀W₀'s gap). DD-PBE0's and HISS's differed from the RPA's by 2 and 4% of it (root mean squares)."}, "lab_check": {"levels": "No energy or level of this defect in an amorphous film was compared with a measurement, so those and their trends with composition are unchecked. In crystals, the enthalpies of making ZnCl₂, GaCl₃ and InCl₃ from their metals' oxides and Cl₂, with O₂ given off, were compared with measured ones, at 298 K and with r²SCAN's harmonic modes. HSE06's were 0.06 eV off for each Cl (a root mean square; 25% of these small enthalpies), within our bar of 0.2 eV, r²SCAN's 28%, DD-PBE0's 24% and HISS's 9%. HSE06's changes between metals were off by 12% of the measured changes, within our bar of 50%. None has dispersion, which would lower these open crystals, so errors may cancel there. HSE06's gap of amorphous InGaZnO₄ is 21% under measured ones, and DD-PBE0's and HISS's are 8 to 9% over."}, "density_g/cm³": 5.5, "sites": "8 in 8 cells, each an O that was chosen at random, apart from its cell's others", "of_which_had_their_hops_searched,_and_so_could_settle_lower": 8, "mean_gap_eV": {"r²SCAN": 2.0, "HSE06": 3.12, "DD-PBE0": 4.31, "HISS": 4.13, "HSE06, relaxed": 3.16}, "sites_with_a_form_from_r²SCAN's_search,_by_charge": {"+1": 8, "−1": 8}, "sites_with_both_even_charges,_by_the_stablest_at_the_conduction_edge": {"r²SCAN": {"+1": 8}, "HSE06": {"+1": 7, "−1": 1}, "DD-PBE0": {"+1": 6, "−1": 2}, "HISS": {"+1": 7, "−1": 1}, "HSE06, relaxed": {"+1": 6, "−1": 1}}, "the level (+1/−1) from the conduction edge, in eV": {"sites": 7, "mean": {"r²SCAN": 0.74, "HSE06": 0.53, "DD-PBE0": 0.05, "HISS": 0.24, "HSE06, relaxed": 0.5}, "standard_deviation": {"r²SCAN": 0.35, "HSE06": 0.34, "DD-PBE0": 0.34, "HISS": 0.35, "HSE06, relaxed": 0.34}, "least": {"r²SCAN": 0.16, "HSE06": -0.05, "DD-PBE0": -0.53, "HISS": -0.4, "HSE06, relaxed": -0.09}, "most": {"r²SCAN": 1.26, "HSE06": 1.03, "DD-PBE0": 0.55, "HISS": 0.72, "HSE06, relaxed": 1.01}, "note": "At 3 of the 7 the trap is shallow in r²SCAN, and a larger cell may not hold it."}, "the formation energy at charge +1, in eV": {"sites": 7, "mean": {"r²SCAN": 2.14, "HSE06": 2.49, "DD-PBE0": 2.96, "HISS": 2.96, "HSE06, relaxed": 2.52}, "standard_deviation": {"r²SCAN": 0.55, "HSE06": 0.54, "DD-PBE0": 0.54, "HISS": 0.57, "HSE06, relaxed": 0.55}, "least": {"r²SCAN": 1.74, "HSE06": 2.04, "DD-PBE0": 2.48, "HISS": 2.33, "HSE06, relaxed": 2.08}, "most": {"r²SCAN": 3.25, "HSE06": 3.52, "DD-PBE0": 3.96, "HISS": 3.89, "HSE06, relaxed": 3.57}}, "the formation energy at charge −1, in eV": {"sites": 8, "mean": {"r²SCAN": 3.61, "HSE06": 3.52, "DD-PBE0": 3.04, "HISS": 3.4, "HSE06, relaxed": 3.48}, "standard_deviation": {"r²SCAN": 0.59, "HSE06": 0.6, "DD-PBE0": 0.61, "HISS": 0.64, "HSE06, relaxed": 0.59}, "least": {"r²SCAN": 2.8, "HSE06": 2.8, "DD-PBE0": 2.34, "HISS": 2.76, "HSE06, relaxed": 2.75}, "most": {"r²SCAN": 4.52, "HSE06": 4.56, "DD-PBE0": 4.14, "HISS": 4.55, "HSE06, relaxed": 4.52}, "note": "At 4 of the 8 the trap is shallow in r²SCAN, and a larger cell may not hold it."}, "the Fermi level at which the ion at charge +1 would take two electrons and part into a neutral vacancy and a distant ion, from the conduction edge, in eV": {"sites": 6, "mean": {"r²SCAN": 0.68, "HSE06": 0.46, "DD-PBE0": -0.01, "HISS": 0.16, "HSE06, relaxed": 0.43}, "standard_deviation": {"r²SCAN": 0.27, "HSE06": 0.3, "DD-PBE0": 0.32, "HISS": 0.38, "HSE06, relaxed": 0.3}, "least": {"r²SCAN": 0.46, "HSE06": 0.24, "DD-PBE0": -0.22, "HISS": -0.11, "HSE06, relaxed": 0.21}, "most": {"r²SCAN": 1.17, "HSE06": 1.02, "DD-PBE0": 0.6, "HISS": 0.91, "HSE06, relaxed": 0.99}, "note": "Those that have it needn't be typical."}, "the energy of filling the same site's vacancy from ½Cl₂, from charge 0 to +1, with electrons at the conduction edge, in eV": {"sites": 7, "mean": {"r²SCAN": -2.05, "HSE06": -1.53, "DD-PBE0": -1.16, "HISS": -1.46, "HSE06, relaxed": -1.5}, "standard_deviation": {"r²SCAN": 0.46, "HSE06": 0.45, "DD-PBE0": 0.44, "HISS": 0.48, "HSE06, relaxed": 0.45}, "least": {"r²SCAN": -2.76, "HSE06": -2.25, "DD-PBE0": -1.9, "HISS": -2.33, "HSE06, relaxed": -2.21}, "most": {"r²SCAN": -1.3, "HSE06": -0.87, "DD-PBE0": -0.53, "HISS": -0.91, "HSE06, relaxed": -0.83}}, "the energy of filling the same site's vacancy from ½Cl₂, from charge +2 to +1, with electrons at the conduction edge, in eV": {"sites": 6, "mean": {"r²SCAN": -2.15, "HSE06": -2.13, "DD-PBE0": -2.75, "HISS": -2.85, "HSE06, relaxed": -2.16}, "standard_deviation": {"r²SCAN": 0.76, "HSE06": 0.77, "DD-PBE0": 0.78, "HISS": 0.81, "HSE06, relaxed": 0.76}, "least": {"r²SCAN": -3.02, "HSE06": -3.0, "DD-PBE0": -3.63, "HISS": -3.77, "HSE06, relaxed": -3.03}, "most": {"r²SCAN": -1.23, "HSE06": -1.15, "DD-PBE0": -1.73, "HISS": -1.74, "HSE06, relaxed": -1.18}, "note": "Those that have it needn't be typical."}}